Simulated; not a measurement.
{"material": "A free film of monoclinic (P2₁/c) ZrO2 with (100) faces, 6 layers of cations thick, at its crystal's own lattice, with 2 × (O added as a peroxide) on each face of the cell", "series": ["A free film of monoclinic (P2₁/c) ZrO2 with (100) faces, 6 layers of cations thick, at its crystal's own lattice, with both faces ended alike. What changes is the ending.", "A free film of ZrO2 with faces that come from the fluorite cube's {100}, 6 layers of cations thick, at its crystal's own lattice, with 2 × (O added as a peroxide) on each face of the cell. What changes is the phase and its face.", "A free film of a compound in the phase monoclinic (P2₁/c) with (100) faces, 6 layers of cations thick, at its crystal's own lattice, with 2 × (O added as a peroxide) on each face of the cell. What changes is the compound.", "A free film of monoclinic (P2₁/c) ZrO2 with (100) faces, 6 layers of cations thick, at its crystal's own lattice, with n × (O added as a peroxide) on each face of the cell. What changes is the number n."], "method": "Plane-wave PAW DFT in VASP 6.6.1, with static nuclei and a 600 eV cutoff, on a neutral periodic film of Zr12O28 with 14 Å of vacuum and a dipole correction. It was cut from the crystal's r²SCAN+rVV10 structure (indexed on a cell of 5.130, 5.234 and 5.291 Å at 90.0°, 99.1° and 90.0°), with a face of 5.234 × 5.291 Å at 90.0°. Energies are on a 2×2 k-mesh that is shifted off Γ. Levels are on a 2×2 one with Γ, which can miss a band's edge, and so are HSE06's energies, as differences from r²SCAN+rVV10's. One-shot HSE06 is HSE06's energy and levels on r²SCAN+rVV10's orbitals, without self-consistency. There is no vibrational energy, substrate or electrode. The learned potential PET-MAD, with an electrostatic term of ours, relaxed 399 arrangements of a face on 1 cut of the crystal, with the inside held, and then 24 whole films. It also relaxed 1 start made from the forms that like films take at another thickness or strain, in a smaller cell or in a like compound. With steps from PET-MAD, r²SCAN+rVV10 relaxed 1 structure. No larger cell was searched, and no other phase unless this film or a like one fell into it. Every atom was free, with no symmetry. The other functionals' values are single points on that structure and on its crystal's. By our own marks, a film keeps its phase if at most a twentieth of its middle layers' bonds break, as few are new, and as vectors they lie within 0.42 Å of the crystal's on average. A bond that moves by over 1.2 Å counts as broken.", "known_errors": ["We have no measured energy for this sort of ending.", "The crystals' ionisation energies in HSE06, one-shot or self-consistent, against 9 from photoemission on oxides and GaN: 7% off on average (our mark is 10%), and 3 are too large in size; the changes between them are 71% off (mark 50%), and 24 of 27 go the right way. This missed our marks.", "A search with twice the effort, from another seed, found a lower form, by over 0.02 J/m², in 3 of 34 films with an ending or moved ions that keep their phase. The largest gain was 0.09 J/m², or 8% of their mean surface energy.", "The records give the forms so found, but a film with no such start may have missed as much.", "In PBEsol, Quantum ESPRESSO's energies for each area differ from VASP's by 1.1% on average, in 82 of our bare films.", "On average over the 319 of our bare ZrO2 films that had both, one-shot HSE06 differs from self-consistent HSE06 by 0.2% in the energy for each area, +0.05 eV (+0.6%) in the ionisation energy and +0.12 eV (+2.4%) in the gap."], "thickness_at_the_crystal's_density_nm": 1.52, "r²SCAN+rVV10_phase": "Of the 40 bonds that its middle has as cut, it has broken 0, and it has made 0 new. As vectors they lie 0.04 Å from the crystal's. The coordination there is 6.7. So it keeps its phase.", "energies": {"about": "The film's energy over that of its crystal and the gases, for the area of its two faces, so it's their mean. The cell takes up 2 O2, as free molecules at 0 K.", "surface_energy_J_per_m2": {"r²SCAN+rVV10": 2.204, "r²SCAN": 2.088, "PBEsol": 1.796, "LDA": 1.709, "one-shot HSE06": 2.108, "HSE06": 2.093, "spread_as_percent_of_the_main_value": 22}, "the_compound's_usual_phase": "monoclinic (P2₁/c)", "the_film's_energy_over_that_phase's_crystal_and_the_gases_meV_per_cation": {"r²SCAN+rVV10": 634.8, "r²SCAN": 601.5, "PBEsol": 517.4, "LDA": 492.2, "one-shot HSE06": 607.3, "HSE06": 602.9}, "coverage": "7.22 × (O added as a peroxide) per nm²", "energy_of_the_change_from_the_bare_film_eV": {"for": "each (O added as a peroxide)", "r²SCAN+rVV10": 0.218, "r²SCAN": 0.309, "PBEsol": 0.172, "LDA": -0.094, "one-shot HSE06": 0.416, "HSE06": 0.405, "methods_agree_on_the_sign": "no"}}, "r²SCAN+rVV10_stress": {"about": "The film's stress beyond its crystal's, as the mean of its two faces. It's positive where a face would shrink, and x is along the cell's first axis.", "surface_stress_N_per_m": {"xx": 0.53, "yy": 1.26, "xy": -1.36}}, "levels_eV": {"the_top's_vacuum_over_the_bottom's": {"r²SCAN+rVV10": -0.01, "r²SCAN": -0.01, "PBEsol": 0.0, "LDA": 0.0, "HSE06": -0.01}, "about_the_edges": "Against the vacuum beside each face. The film's own edges are its last filled and first empty levels, wherever in the film they lie. The crystal's edges are those of the bulk, placed by the mean potential at the middle layers' cations, so they leave out surface states and confinement.", "the_film's_own_edges": {"r²SCAN+rVV10": {"top": {"ionisation_energy": 7.92, "electron_affinity": 4.85}, "bottom": {"ionisation_energy": 7.93, "electron_affinity": 4.85}, "gap": 3.07}, "one-shot HSE06": {"top": {"ionisation_energy": 8.69, "electron_affinity": 4.37}, "bottom": {"ionisation_energy": 8.69, "electron_affinity": 4.37}, "gap": 4.32}, "HSE06": {"top": {"ionisation_energy": 8.73, "electron_affinity": 4.6}, "bottom": {"ionisation_energy": 8.73, "electron_affinity": 4.61}, "gap": 4.12}}, "the_crystal's_edges": {"r²SCAN+rVV10": {"top": {"ionisation_energy": 9.12, "electron_affinity": 4.98}, "bottom": {"ionisation_energy": 9.13, "electron_affinity": 4.98}, "gap": 4.14}, "one-shot HSE06": {"top": {"ionisation_energy": 9.85, "electron_affinity": 4.54}, "bottom": {"ionisation_energy": 9.86, "electron_affinity": 4.54}, "gap": 5.32}, "HSE06": {"top": {"ionisation_energy": 10.0, "electron_affinity": 4.78}, "bottom": {"ionisation_energy": 10.01, "electron_affinity": 4.79}, "gap": 5.22}}, "change_in_the_crystal's_ionisation_energy_from_the_bare_film_as_the_faces'_mean": {"r²SCAN+rVV10": 1.34, "one-shot HSE06": 1.35, "HSE06": 1.49, "methods_agree_on_the_sign": "yes"}, "a_triplet's_energy_over_this_state_in_r²SCAN+rVV10": "about 3.1. "}, "r²SCAN+rVV10_structure": {"about": "Coordinations are Hoppe's effective ones, with their weighted bond lengths. An anion's charge is Bader's, with its hydrogens'. A face's anions are those down to 1.2 Å under its outer layer of cations.", "space_group_within_0.05_A": "P-1", "its_cut_leaves_two_like_faces": true, "the_crystal": {"coordination": 6.7, "bond_A": 2.143, "bader_charge_e": 2.67, "anions": ["4 O on 3 cations at 2.10 Å, -1.31 e", "4 O on 4 cations at 2.21 Å, -1.36 e"]}, "layers_of_cations_from_the_top": {"coordination": [6.4, 6.6, 6.7, 6.7, 6.6, 6.4], "bond_A": [2.125, 2.145, 2.143, 2.143, 2.144, 2.125], "bader_charge_e": [2.6, 2.67, 2.67, 2.67, 2.67, 2.6]}, "spacings_between_them_A": [2.316, 2.805, 2.272, 2.806, 2.316], "their_changes_from_the_crystal's_percent": [2.4, 0.1, 0.4, 0.1, 2.3], "each_face's_anions_and_any_foreign_ones_inside": {"top": ["3 O on 4 cations at 2.20 Å, -1.36 e", "2 O of a peroxide on 1 cation at 1.97 Å, -0.58 e", "2 O of a peroxide on 2 cations at 2.16 Å, -0.65 e"], "bottom": ["3 O on 4 cations at 2.20 Å, -1.36 e", "2 O of a peroxide on 1 cation at 1.97 Å, -0.59 e", "2 O of a peroxide on 2 cations at 2.16 Å, -0.65 e"]}, "cell_A": [[5.234, 0.0, 0.0], [0.0, 5.291, 0.0], [0.0, 0.0, 29.5]], "fractional_positions": {"O": "0.1409 0.5894 0.7628; 0.3423 0.4166 0.7615; 0.6397 0.8994 0.7485; 0.8452 0.0945 0.7478; 0.2440 0.0007 0.6821; 0.2288 0.5038 0.6771; 0.7396 0.4899 0.6737; 0.7373 0.9906 0.6591; 0.1621 0.9058 0.5988; 0.3439 0.3960 0.5980; 0.6636 0.7438 0.5738; 0.8438 0.2532 0.5733; 0.2410 0.6631 0.5092; 0.2568 0.1640 0.5082; 0.7416 0.1395 0.4918; 0.7572 0.6403 0.4908; 0.1551 0.0509 0.4266; 0.3343 0.5603 0.4261; 0.6552 0.9077 0.4020; 0.8361 0.3979 0.4012; 0.2614 0.3140 0.3409; 0.2593 0.8152 0.3263; 0.7698 0.8006 0.3230; 0.7552 0.3040 0.3179; 0.1549 0.2121 0.2520; 0.3604 0.4072 0.2517; 0.6593 0.8911 0.2385; 0.8606 0.7182 0.2372", "Zr": "0.5158 0.2329 0.7127; 0.9661 0.7591 0.7116; 0.0294 0.2408 0.6338; 0.4571 0.7360 0.6334; 0.9599 0.9074 0.5387; 0.5389 0.4069 0.5383; 0.4594 0.8964 0.4616; 0.0384 0.3959 0.4613; 0.5417 0.5680 0.3666; 0.9693 0.0635 0.3662; 0.0329 0.5463 0.2884; 0.4832 0.0725 0.2873"}}, "run_times": ["a crystal's r²SCAN+rVV10 relaxation in VASP, with steps from PET-MAD (12 atoms): 274 s on 16 vCPUs (AMD EPYC).", "a search of the faces with the learned potential PET-MAD, 5 runs (36 to 40 atoms): 112 to 289 s each on 16 vCPUs (AMD EPYC, Intel Xeon).", "a film's r²SCAN+rVV10 relaxation in VASP, with steps from PET-MAD, 3 runs (36 to 40 atoms): 450 to 1,826 s each on 16 vCPUs (AMD EPYC, Intel Xeon).", "relaxations with the learned potential PET-MAD, 3 runs (36 to 40 atoms): 18 to 39 s each on 8 vCPUs (AMD EPYC, Intel Xeon).", "a film's single points in VASP, in r²SCAN+rVV10, r²SCAN, PBEsol and the LDA, with Bader's charges by critic2, 2 runs (36 to 40 atoms): 609 to 709 s each on 16 vCPUs (AMD EPYC).", "a film's r²SCAN+rVV10 single point in VASP, as a triplet (40 atoms): 1,424 s on 16 vCPUs (AMD EPYC).", "a film's one-shot HSE06 single point in VASP, after one in r²SCAN+rVV10, 2 runs (36 to 40 atoms): 437 to 545 s each on 16 vCPUs (AMD EPYC).", "a film's HSE06 single point in VASP, after one in r²SCAN+rVV10, 2 runs (36 to 40 atoms): 2,737 to 4,012 s each on 32 vCPUs (AMD EPYC).", "a crystal's single points in VASP, in r²SCAN+rVV10, r²SCAN, PBEsol and the LDA, with Bader's charges by critic2 (12 atoms): 187 s on 8 vCPUs (AMD EPYC).", "a crystal's one-shot HSE06 single point in VASP, after one in r²SCAN+rVV10, 2 runs (12 atoms): 177 to 197 s each on 8 vCPUs (AMD EPYC).", "a crystal's HSE06 single point in VASP, after one in r²SCAN+rVV10 (12 atoms): 854 s on 16 vCPUs (AMD EPYC).", "a crystal's single points in VASP, in r²SCAN+rVV10, r²SCAN, PBEsol and the LDA, with Bader's charges by critic2 (12 atoms): 179 s on 16 vCPUs (AMD EPYC).", "a crystal's HSE06 single point in VASP, after one in r²SCAN+rVV10 (12 atoms): 1,148 s on 32 vCPUs (AMD EPYC).", "a molecule's r²SCAN+rVV10 relaxation in VASP, with steps from PET-MAD, and its single points in the other functionals (2 atoms): 832 s on 16 vCPUs (AMD EPYC)."]}